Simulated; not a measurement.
{"formula": "CuRhO2", "space_group": "R-3m", "property": "Raman spectrum", "method": {"name": "harmonic modes at Γ, from force constants, Born charges and Raman tensors by perturbation theory in r²SCAN, with Placzek's formula for a powder's areas at 532 nm and 300 K, off resonance", "program": "The DFT code, with our own scripts for the modes, their symmetries and their areas", "known_error": "In our tests on 40 insulators, half of 110 measured Raman lines were met within 1.4%, and nine in ten within 7%; the line of largest area was the one that is measured strongest in 8 of 10 crystals (whose spectra we took from memory), and no efficiency was set against a measured one."}, "notes": ["Strongest means of largest area. Widths aren't calculated, and a narrow line may stand taller.", "Only a few kinds of bond are examined in naming a mode's motion, so it may also stretch others.", "The remaining notes are on the crystal's structure and ground state.", "r²SCAN puts Cu's and Ag's filled d levels too high, so such a compound's gap is typically 0.8 to 1.5 eV too narrow, and can close."], "caution": "Some of these results are doubtful; see the notes after them.", "structure": {"cell": {"a": 3.085, "c": 17.024}, "sites": [["Cu", "3a", 0, 0, 0], ["Rh", "3b", 0, 0, 0.5], ["O", "6c", 0, 0, 0.1072]], "relaxed_in": "r²SCAN", "starting_structure": "a measured one from the Crystallography Open Database"}, "values": {"lines_allowed_by_symmetry": 2, "strongest_line_cm-1": 657, "strongest_line_percent_of_area": 55, "strongest_line_efficiency_1e-9_per_cm_per_sr": 3000, "total_efficiency_1e-9_per_cm_per_sr": 5400, "lines": [{"frequency_cm-1": 487, "symmetry": "Eg", "area_percent_of_strongest": 80, "kinetic_energy_and_motion": "O 100%; turns CuO₂ groups"}, {"frequency_cm-1": 657, "symmetry": "A1g", "area_percent_of_strongest": 100, "kinetic_energy_and_motion": "O 100%; stretches Cu–O symmetrically"}], "optical_modes_by_where_symmetry_allows_them": {"Raman": "A1g + Eg", "infrared": "2A2u + 2Eu"}, "mean_electronic_permittivity": 9.72}, "ground_state": {"method": "r²SCAN", "program": "dft", "energy_above_hull_meV_per_atom": 0, "magnetic_order": "none"}, "notes_on_the_results": {"notes": ["The line at 487 cm⁻¹ is 80% as strong as the strongest, so a small error could make them change places.", "In the vibration at 657 cm⁻¹, with the largest move of an atom taken as 0.1 Å, the first-order changes of length include +0.10 Å for Cu–O (1.83 Å long) and −0.05 Å for Rh–O (2.05 Å long).", "With a least direct gap of only 1.47 eV in r²SCAN, the Raman strengths are rough, and in our test a gap of 1.2 eV gave ZnO the wrong strongest line. They grow fast as a gap narrows, so any error in the gap shows in them, and a laser of 2.33 eV that is near the real gap, or above it, gives other strengths, by resonance.", "A separate calculation of its harmonic spectrum, by frozen waves, found no imaginary mode at its own wavevectors."]}, "run_times": {"this_property": ["r²SCAN DFPT Γ-point phonons, permittivity and Born charges with their ground state (4 atoms, 500 k-points, further k-points of its own for the field's response): 29 s on 4 vCPUs (Intel Xeon Platinum 8488C).", "r²SCAN DFPT Raman tensors and χ⁽²⁾ with their ground state (4 atoms, 8×8×8 k-mesh, 11×11×11 k-mesh for the density and further k-points of its own for the field's response): 33 s on 16 vCPUs (AMD EPYC).", "Together these used 11 vCPU-minutes."]}}